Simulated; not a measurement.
{"formula": "FeGeF6", "space_group": "P-1", "property": "orbital make-up of the electronic states", "method": {"name": "r²SCAN+U (U = 2.5 eV on Fe), with Löwdin's projections of the states", "program": "our DFT code", "known_error": "In our tests on eleven compounds of Cr to Ni, VASP's U, which acts on other orbitals than our DFT code's, gave the d states 1 to 9 points more of the valence edge, in one made the lowest empty state another band's, and moved the d states' centre up by up to 0.4 eV and the anion's p down by up to 0.6 in the five where those were compared, while another choice of orbitals often changes a share by 10 to 60% of itself."}, "notes": ["Our DFT code projects the states on free atoms' orbitals, made orthogonal by Löwdin's method, and our own script averages over energy, so counts and shares are approximate.", "A shell's centre is the mean energy of the middle 80% of its filled states, over all its element's atoms, and its marks are the means around their 10% and 90% points. Its count includes its share of the bonds, so a formally empty shell has one too.", "What a shell has below the lowest energy that is counted, as in the 2s bands of N, O and F, is left out, so its count can be short.", "Energies are from the valence-band top, and states are counted down to −12 eV, or −17 for Ge 4s. A shell may have gaps between its marks, so its centre is a mean and needn't be a level. Weight in a distant band can pull a mark far out, and the centre too.", "The U lowers the filled states of the shell that it acts on and raises the empty ones, so these figures depend on its size.", "The shares of the highest filled and the lowest empty state are means over any states that are degenerate with them. Those within 0.3 eV can differ, since a flatter band nearby can outweigh that state.", "The remaining notes are on the crystal's structure and ground state.", "In our tests on five chlorides and bromides, the gap in r²SCAN with a U was up to 1.5 eV too narrow. We have tested no fluoride, whose gap may be several eV too narrow.", "r²SCAN+U can choose the wrong magnetic order, or give one to a crystal that really has none.", "With a U, an order of the d orbitals can distort a crystal far more than it really does."], "caution": "Some of these results are doubtful; see the notes after them.", "values": {"filled_shells": {"Fe 3d": {"electrons_per_atom": 6.1, "centre_eV": -3.29, "lower_mark_eV": -6.5, "upper_mark_eV": -0.3}, "Ge 4s": {"electrons_per_atom": 0.5, "centre_eV": -10.38, "lower_mark_eV": -10.5, "upper_mark_eV": -9.4}, "Ge 4p": {"electrons_per_atom": 0.7, "centre_eV": -7.52, "lower_mark_eV": -8.1, "upper_mark_eV": -5.3}, "F 2p": {"electrons_per_atom": 5.6, "centre_eV": -5.36, "lower_mark_eV": -8.0, "upper_mark_eV": -3.9}}, "shares_within_0.3_eV_of_the_valence_band_top_percent": {"Fe 3d": 94, "F 2p": 5}, "shares_within_0.3_eV_of_the_conduction_band_bottom_percent": {"Ge 4s": 33, "F 2p": 12, "Fe 3d": 6, "Ge 4p": 1, "the rest": 48}, "shares_of_the_highest_filled_state_percent": {"Fe 3d": 94, "F 2p": 5}, "shares_of_the_lowest_empty_state_percent": {"Ge 4s": 33, "F 2p": 11, "Fe 3d": 3, "the rest": 54}}, "structure": {"cell": {"a": 4.933, "b": 5.004, "c": 5.334, "alpha": 63.06, "beta": 62.73, "gamma": 60.84}, "sites": [["Fe", "1a", 0, 0, 0], ["Ge", "1h", 0.5, 0.5, 0.5], ["F", "2i", 0.1412, 0.3972, 0.7351], ["F", "2i", 0.2658, 0.8509, 0.2712], ["F", "2i", 0.4033, 0.7312, 0.7262]], "relaxed_in": "r²SCAN+U (U = 2.5 eV on Fe)", "starting_structure": "a calculated one, made by putting other elements into a structure from the Materials Project or the Crystallography Open Database and relaxing it with the learned potential PET-OMat"}, "ground_state": {"method": "r²SCAN+U", "program": "our DFT code", "energy_above_hull_meV_per_atom": 0, "magnetic_order": "antiferromagnetic"}, "notes_on_the_results": {"notes": ["The rest of the states lies in shells that aren't named, such as most elements' outer s, or in no orbital, as between the atoms. At the conduction-band bottom it is so large that the named shells are a poor description. Most metals' empty p shells aren't projected on, so their neighbours' counts and shares take in part of that weight.", "The remaining notes are on the crystal's structure and ground state.", "The crystal's relaxation began in space group R-3 with 8 atoms in the primitive cell, and didn't keep that symmetry.", "The electrons with a U may settle in several states, and this is the lowest that a search found in this cell."]}, "run_times": {"this_property": ["Our DFT code, r²SCAN+U single point with density of states (16 atoms, 100 k-points, 968-point k-mesh for the density of states, spin-polarised): 32 s on 16 vCPUs (AMD EPYC)."]}}